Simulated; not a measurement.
{"title": "On fluorinated α-Al₂O₃(0001), with 10.2 F per nm², one Al atom takes 1 NMe₂ in exchange for the surface's halide", "sort": "ligand exchange", "process": "A model of a step in thermal atomic layer etching. Materials and reagents are varied systematically, so this pair needn't be a known or workable etch.", "surface": "fluorinated α-Al₂O₃(0001), with 10.2 F per nm². The reacting atom is one of the top Al atoms, chosen for its bonds to F. As prepared it has 2 O and 2 F as neighbours, of which 1 F is terminal. But the starting surface here is a rebuilt form that a search found, 0.97 eV below the prepared one in r²SCAN+rVV10, in which the Al atom has moved 5.5 Å and has 3 F and 3 O as neighbours.", "notation": "Each energy is that of its equation's right side less the left, so it's negative where energy is released. What isn't in square brackets is a gas. NMe₂ is dimethylamide.", "series": [{"series": "On fluorides and fluorinated surfaces, a metal atom takes 1 NMe₂ in exchange for the surface's halide", "what_changes": "the surface", "here": "fluorinated α-Al₂O₃(0001), with 10.2 F per nm²"}, {"series": "On surfaces of Al₂O₃ that end in a halide, a metal atom takes 1 NMe₂ in exchange for the surface's halide", "what_changes": "the face or the site", "here": "fluorinated α-Al₂O₃(0001), with 10.2 F per nm²"}, {"series": "On fluorinated α-Al₂O₃(0001), with 10.2 F per nm², one Al atom takes 1 of an anionic ligand in exchange for the surface's halide", "what_changes": "the ligand", "here": "NMe₂"}, {"series": "On fluorinated α-Al₂O₃(0001), with 10.2 F per nm², one Al atom takes one NMe₂ after another", "what_changes": "their number", "here": 1}], "method": {"slab": "The slab was cut from the bulk crystal, with 4 Al–O₃–Al layers, of which the lowest is held. Some of the top layer's O were each exchanged for two F, at places that were sought with the learned potential PET-MAD and ranked in r²SCAN+rVV10. Its back has the same ending, which is held too. For this record DFT relaxed all but the 42 held atoms of the slab's 154 (Al₅₆O₇₀F₂₈), in a periodic cell of 12.58 by 12.58 Å at 120° (1.37 nm²) that is 30 Å high.", "dft": "Plane-wave PAW DFT in our DFT code, with a cutoff of 570 eV (around which the plane waves fade out), the Γ point alone, Gaussian smearing of 0.02 eV and a dipole correction. Each gas is one molecule in a box, at the same cutoff. Structures were converged on r²SCAN+rVV10's own forces, to 0.03 eV/Å unless a doubt says otherwise, by our optimiser, in which a learned potential only chooses the next point. Each energy is then a single point with a search for lower electronic states, magnetic ones included. The values in HSE06-D3(BJ), rev-vdW-DF2, RPBE and ωB97M-V are such single points on r²SCAN+rVV10's structures, and not those methods' own minima or saddles. RPBE has no dispersion term, so can put a state that dispersion binds, as it does a large adsorbed molecule, far too high.", "search": "Each changed surface was searched with the potential PET-MAD-S 1.6, learned from r²SCAN without spin, with D3(BJ) added, in 432 to 672 relaxations from random starts, short hot dynamics, ligands placed anew and hops of anions. Only forms in which every ligand is whole and bonded to the reacting atom, and no other metal atom has moved by over 1.6 Å, were counted. Those counts include a deeper search, from new starts and with more moves of anions, for the starting surface, the surface with 1 NMe₂ on its Al atom and 1 F fewer and the surface without its Al atom and 3 F. The prepared surface stays the start unless DFT puts another form over 0.1 eV lower. A further search began from a form of the state before that DFT had relaxed. The vacancy was also searched without the limit on moves, which found nothing over 0.1 eV below the given form. More starts were then made from these states' forms and their relatives' (with other ligands, or more or fewer, on this slab or a like one), and most were first relaxed and ranked with a second learned potential. Such a start led DFT to the given form of [the starting surface], [the surface with 1 NMe₂ on its Al atom and 1 F fewer] and [the surface without its Al atom and 3 F]. This record's counts and times leave out that ranking, and the starts that weren't kept. Molecules' shapes and spins were searched with the learned potential OrbMol-v2. DFT relaxed the lowest one or few of each, and its own lowest is given. A lower form may exist."}, "known_errors": ["This sort missed our check against the temperatures at which chlorosilanes and TiCl₄ begin to etch fluoride powders, which tests only an order. Over 17 cases, the energy of an atom's whole removal from one flat face in r²SCAN+rVV10 put 28 of 38 like pairs (74%) in the measured order, where the mark was 75% and chance gives 50%. Those cases rest on seven slabs, and no other ligand or sort of surface was tested.", "A search with twice the effort and another seed led DFT to a form of one of the changed surfaces over 0.1 eV lower in 11 of 46 repeated cases (by up to 1.33 eV). Those repeats were made without any deeper search. On halides, slabs with 1.5 to 2.1 times the atoms changed 12 cases' energies by 0.076 eV on average (2.1% of their mean size), and by at most 0.22. VASP, on the same structures and where it found the same total moments, changed 26 cases' energies by 0.035 eV on average (1.3% of their mean size), and by at most 0.18. A finer k-mesh changed 24 cases' energies by 0.007 eV on average (0.2% of their mean size), and by at most 0.08.", "With two or more ligands on the atom, one search alone can miss a far lower form. ", "Molecules and crystals passed our check of the changes between like cases, against measured or tabulated enthalpies, which include the vibrations that these energies lack. r²SCAN+rVV10's mean errors, with their shares of the enthalpies' mean size, were 0.17 eV (5%) for 19 sublimations of halides, 0.10 eV (9%) for 13 gaseous dimers and adducts, 0.31 eV (33%) for 9 gas reactions that each exchange two to four F for Cl (half of it from InF₃ alone) and 0.33 eV (35%) for 4 reactions that form gaseous acetylacetonates. In the first two groups its values mostly lie above the enthalpies. On r²SCAN+rVV10's structures the four shares were 4, 8, 50 and 52% in HSE06-D3(BJ); 11, 10, 39 and 46% in rev-vdW-DF2; 43, 42, 41 and 53% in RPBE; 4, 5, 35 and 24% in ωB97M-V.", "Energies are electronic ones, extrapolated to no smearing, with no zero-point, thermal or entropy terms and no spin–orbit coupling. They hold for this slab and coverage, and the slab's size wasn't varied for this case.", "These are differences between minima. No barrier was calculated, nor any decomposition of the ligands, and each gas is the one written molecule, though some would condense or form larger ones."], "values": [{"quantity": "energy to take up the last ligand from its acid", "definition": "[the starting surface] + HNMe₂ → [the surface with 1 NMe₂ on its Al atom and 1 F fewer] + HF", "eV": {"r²SCAN+rVV10": -0.09, "HSE06-D3(BJ)": -0.25, "rev-vdW-DF2": -0.13, "RPBE": 0.35, "ωB97M-V": -0.18}, "agreement": "The 4 methods with dispersion agree on the sign, and span 0.16 eV. RPBE, without dispersion, has the opposite sign to r²SCAN+rVV10."}, {"quantity": "energy for the atom to leave with its ligands", "definition": "[the surface with 1 NMe₂ on its Al atom and 1 F fewer] → [the surface without its Al atom and 3 F] + AlF₂(NMe₂)", "eV": {"r²SCAN+rVV10": 5.43, "HSE06-D3(BJ)": 5.37, "rev-vdW-DF2": 4.86, "RPBE": 3.43, "ωB97M-V": 5.35}, "agreement": "The 4 methods with dispersion agree on the sign, and span 0.57 eV, or 10% of r²SCAN+rVV10's value. RPBE, without dispersion, has the same sign as r²SCAN+rVV10."}, {"quantity": "energy for the atom to leave as its plain halide", "definition": "[the starting surface] → [the surface without its Al atom and 3 F] + AlF₃", "eV": {"r²SCAN+rVV10": 4.46, "HSE06-D3(BJ)": 4.29, "rev-vdW-DF2": 3.89, "RPBE": 2.86, "ωB97M-V": 4.3}, "agreement": "The 4 methods with dispersion agree on the sign, and span 0.57 eV, or 13% of r²SCAN+rVV10's value. RPBE, without dispersion, has the same sign as r²SCAN+rVV10."}, {"quantity": "energy of the whole removal from this site", "definition": "[the starting surface] + HNMe₂ → [the surface without its Al atom and 3 F] + AlF₂(NMe₂) + HF", "eV": {"r²SCAN+rVV10": 5.35, "HSE06-D3(BJ)": 5.12, "rev-vdW-DF2": 4.73, "RPBE": 3.78, "ωB97M-V": 5.17}, "agreement": "The 4 methods with dispersion agree on the sign, and span 0.62 eV, or 12% of r²SCAN+rVV10's value. RPBE, without dispersion, has the same sign as r²SCAN+rVV10."}, {"quantity": "dimerisation energy of the product", "definition": "2 AlF₂(NMe₂) → (AlF₂(NMe₂))₂", "eV": {"r²SCAN+rVV10": -3.12, "HSE06-D3(BJ)": -2.99, "rev-vdW-DF2": -2.79, "RPBE": -2.22, "ωB97M-V": -3.02}, "agreement": "The 4 methods with dispersion agree on the sign, and span 0.33 eV, or 11% of r²SCAN+rVV10's value. RPBE, without dispersion, has the same sign as r²SCAN+rVV10."}, {"quantity": "energy to take up the last ligand from another reagent", "definition": "[the starting surface] + Ga(NMe₂)₃ → [the surface with 1 NMe₂ on its Al atom and 1 F fewer] + GaF(NMe₂)₂", "eV": {"r²SCAN+rVV10": -0.82, "HSE06-D3(BJ)": -0.93, "rev-vdW-DF2": -0.82, "RPBE": -0.56, "ωB97M-V": -0.88}, "agreement": "The 4 methods with dispersion agree on the sign, and span 0.11 eV, or 13% of r²SCAN+rVV10's value. RPBE, without dispersion, has the same sign as r²SCAN+rVV10."}, {"quantity": "energy of the whole removal from this site by that reagent", "definition": "[the starting surface] + Ga(NMe₂)₃ → [the surface without its Al atom and 3 F] + AlF₂(NMe₂) + GaF(NMe₂)₂", "eV": {"r²SCAN+rVV10": 4.61, "HSE06-D3(BJ)": 4.44, "rev-vdW-DF2": 4.04, "RPBE": 2.87, "ωB97M-V": 4.47}, "agreement": "The 4 methods with dispersion agree on the sign, and span 0.57 eV, or 12% of r²SCAN+rVV10's value. RPBE, without dispersion, has the same sign as r²SCAN+rVV10."}], "states": {"about": "All of these are r²SCAN+rVV10's, unless a key names another method. An atom's number is its place in the cell, and a bonded neighbour is any atom within about 1.3 times the sum of the covalent radii. A slab's gap and edges are those of the whole thin slab at its k-points, surface states and underside included, so they aren't the material's own. Where a molecule has no bound empty level, its LUMO is a state of its box. The dipole is the whole cell's, and is positive where its positive end is on top. Numbers differ from state to state. Positions are those of the reacting atom, its ligands and their bonded neighbours, or of the atoms around a vacancy, with the vacuum along +z.", "each": [{"state": "the starting surface", "formula": "Al₅₆O₇₀F₂₈", "other_starts_relaxed_by_dft_lie_higher_by_eV": [0.2, 0.27, 0.4, 0.97], "bonded_neighbours_Å": {"Al144": "F136 1.73, F149 1.85, F150 1.91, O127 1.89, O125 1.92, O121 1.93"}, "bonds_that_tie_it_to_the_surface_Å": {"Al144": [1.73, 1.85, 1.89, 1.91, 1.92, 1.93]}, "bader_charges_e": {"Al144": 2.62}, "gap_eV": {"r²SCAN+rVV10": 5.84, "HSE06-D3(BJ)": 6.89}, "band_edges_from_the_vacuum_eV": {"r²SCAN+rVV10": {"highest_filled": -8.89, "lowest_empty": -3.05}, "HSE06-D3(BJ)": {"highest_filled": -9.8, "lowest_empty": -2.9}}, "dipole_e_Å": 0.89, "positions_Å": "O121 10.51 3.51 14.92; O125 9.64 1.13 14.73; O127 12.09 1.51 14.76; F136 9.49 2.67 16.96; Al144 10.77 1.96 16.04; F149 10.54 0.27 16.77; F150 12.40 2.51 16.88"}, {"state": "the surface with 1 NMe₂ on its Al atom and 1 F fewer", "formula": "Al₅₆C₂H₆NO₇₀F₂₇", "other_starts_relaxed_by_dft_lie_higher_by_eV": [0.3, 0.42, 0.47, 0.56, 0.56, 1.87, 1.88, 1.88], "bonded_neighbours_Å": {"Al144": "F136 1.75, F149 1.89, O127 1.91, O121 1.95, O125 1.95, N154 2.00"}, "bonds_that_tie_it_to_the_surface_Å": {"Al144": [1.75, 1.89, 1.91, 1.95, 1.95]}, "ligands'_bonds_to_metal_atoms_Å": ["NMe₂: N154–Al144 2.00, N154–Al145 1.90"], "rise_from_its_starting_place_Å": 0.04, "bader_charges_e": {"Al144": 2.59, "N154": -1.58, "sum over the ligands": -0.76}, "gap_eV": {"r²SCAN+rVV10": 6.11, "HSE06-D3(BJ)": 7.19}, "band_edges_from_the_vacuum_eV": {"r²SCAN+rVV10": {"highest_filled": -8.21, "lowest_empty": -2.1}, "HSE06-D3(BJ)": {"highest_filled": -9.1, "lowest_empty": -1.91}}, "dipole_e_Å": 1.44, "positions_Å": "O121 10.52 3.51 14.94; O125 9.64 1.14 14.73; O127 12.10 1.51 14.76; F136 9.44 2.63 16.94; Al144 10.80 1.95 16.08; Al145 13.45 2.43 15.47; F149 10.48 0.23 16.78; N154 12.44 2.47 17.08; C155 12.92 1.38 17.99; C156 12.31 3.74 17.85; H157 13.09 0.45 17.43; H158 12.18 1.18 18.76; H159 13.86 1.67 18.46; H160 11.91 4.53 17.23; H161 13.28 4.06 18.24; H162 11.63 3.59 18.69"}, {"state": "HNMe₂", "formula": "C₂H₇N", "bonded_neighbours_Å": {"H1": "N2 1.01"}, "bader_charges_e": {"H1": 0.34, "N2": -1.03}}, {"state": "HF", "formula": "HF", "bonded_neighbours_Å": {"H1": "F2 0.92"}, "bader_charges_e": {"H1": 0.72, "F2": -0.72}}, {"state": "the surface without its Al atom and 3 F", "formula": "Al₅₅O₇₀F₂₅", "other_starts_relaxed_by_dft_lie_higher_by_eV": [0.55, 0.56, 0.66, 0.76, 0.76, 0.93], "bonded_neighbours_Å": {"O125": "Al143 1.69, Al119 1.81, Al106 1.92", "O127": "Al144 1.74, Al113 1.78, Al106 1.87", "O121": "Al141 1.74, Al117 1.78, Al106 1.86", "Al141": "F147 1.64, F134 1.88, O133 1.74, O121 1.74", "Al143": "O125 1.69, O120 1.70, O129 1.71", "F148": "Al144 1.64", "Al119": "O133 1.77, O125 1.81, O88 1.90, O101 1.94, O98 2.00, F136 1.81", "F136": "Al119 1.81, Al110 1.83"}, "gap_eV": {"r²SCAN+rVV10": 5.66, "HSE06-D3(BJ)": 6.65}, "dipole_e_Å": 0.97, "positions_Å": "Al119 8.04 1.61 13.92; O121 10.47 3.60 14.77; O125 9.54 1.13 14.81; O127 12.18 1.55 14.78; F136 6.96 0.37 14.67; Al141 8.96 3.99 15.53; Al143 9.84 -0.53 15.00; F148 13.44 2.67 17.14"}, {"state": "AlF₂(NMe₂)", "formula": "AlC₂H₆NF₂", "bonded_neighbours_Å": {"Al1": "F2 1.64, F3 1.64, N4 1.75"}, "bader_charges_e": {"Al1": 2.54, "F2": -0.88, "F3": -0.88, "N4": -1.55}, "homo_lumo_gap_eV": {"r²SCAN+rVV10": 4.54, "HSE06-D3(BJ)": 5.19}, "positions_Å": "Al1 7.34 8.30 8.03; F2 6.17 8.47 9.17; F3 6.91 8.30 6.44; N4 9.01 8.14 8.49; C5 10.10 7.99 7.54; C6 9.47 8.13 9.87; H7 9.72 8.00 6.52; H8 10.64 7.04 7.70; H9 10.83 8.80 7.64; H10 10.18 8.95 10.06; H11 9.99 7.19 10.11; H12 8.63 8.24 10.56"}, {"state": "AlF₃", "formula": "AlF₃", "bonded_neighbours_Å": {"Al1": "F4 1.63, F3 1.63, F2 1.63"}, "bader_charges_e": {"Al1": 2.6, "F4": -0.87}}, {"state": "(AlF₂(NMe₂))₂", "formula": "Al₂C₄H₁₂N₂F₄", "bonded_neighbours_Å": {"Al1": "F3 1.65, F2 1.65, N16 1.93, N4 1.93", "Al13": "F15 1.65, F14 1.65, N4 1.93, N16 1.93"}, "bader_charges_e": {"Al1": 2.56, "Al13": 2.56, "F15": -0.88, "N16": -1.57}}, {"state": "Ga(NMe₂)₃", "formula": "GaC₆H₁₈N₃", "bonded_neighbours_Å": {"Ga1": "N11 1.81, N20 1.81, N2 1.81"}, "bader_charges_e": {"Ga1": 1.65, "N20": -1.27}}, {"state": "GaF(NMe₂)₂", "formula": "GaC₄H₁₂N₂F", "bonded_neighbours_Å": {"Ga1": "F2 1.76, N3 1.79, N12 1.79"}, "bader_charges_e": {"Ga1": 1.75, "F2": -0.75, "N12": -1.28}}]}, "run_times": ["r²SCAN+rVV10 relaxation in our DFT code, with the learned potential PET-MAD choosing the steps, 29 runs (150 to 162 atoms): 68 to 509 s each on 16 vCPUs (AMD EPYC, AMD EPYC 9755, Intel Xeon, Intel Xeon 6975P-C).", "r²SCAN+rVV10 single point in our DFT code, with a search for lower electronic states, 28 runs (150 to 162 atoms): 54 to 285 s each on 16 vCPUs (AMD EPYC, AMD EPYC 9755, Intel Xeon, Intel Xeon 6975P-C).", "search for low forms with the learned potential PET-MAD and D3(BJ), 9 runs (150 to 162 atoms): 1,432 to 7,473 s each on 16 vCPUs (AMD EPYC).", "search for low forms with the learned potential PET-MAD and D3(BJ), 2 runs (154 atoms): 2,964 to 3,187 s each on 32 vCPUs (AMD EPYC, Intel Xeon).", "rev-vdW-DF2 single point in our DFT code, with a search for lower electronic states, 4 runs (150 to 162 atoms): 95 to 119 s each on 16 vCPUs (AMD EPYC 9755).", "RPBE single point in our DFT code, with a search for lower electronic states, 4 runs (150 to 162 atoms): 62 to 79 s each on 16 vCPUs (AMD EPYC 9755).", "HSE06-D3(BJ) single point in our DFT code, with a search for lower electronic states, 4 runs (150 to 162 atoms): 13 to 21 s each on one H100.", "ωB97M-V single point in our DFT code, with a search for lower electronic states, 4 runs (150 to 162 atoms): 32 to 36 s each on one H100.", "search for a molecule's low forms with the learned potential OrbMol-v2, 7 runs (2 to 28 atoms): 16 to 105 s each on 8 vCPUs (AMD EPYC, Intel Xeon).", "r²SCAN+rVV10 relaxation of a molecule in our DFT code, with the learned potential OrbMol-v2 choosing the steps, 7 runs (2 to 28 atoms): 12 to 39 s each on 16 vCPUs (AMD EPYC).", "r²SCAN+rVV10 single point of a molecule in our DFT code, with a search for lower electronic states, 4 runs (2 to 12 atoms): 29 to 39 s each on 8 vCPUs (AMD EPYC).", "rev-vdW-DF2 single point of a molecule in our DFT code, with a search for lower electronic states, 4 runs (2 to 12 atoms): 18 to 26 s each on 8 vCPUs (AMD EPYC).", "RPBE single point of a molecule in our DFT code, with a search for lower electronic states, 4 runs (2 to 12 atoms): 9 to 16 s each on 8 vCPUs (AMD EPYC).", "HSE06-D3(BJ) single point of a molecule in our DFT code, with a search for lower electronic states, 3 runs (2 to 10 atoms): 19 to 29 s each on 8 vCPUs (AMD EPYC).", "ωB97M-V single point of a molecule in our DFT code, with a search for lower electronic states, 3 runs (2 to 10 atoms): 63 to 83 s each on 8 vCPUs (AMD EPYC).", "HSE06-D3(BJ) single point of a molecule in our DFT code, with a search for lower electronic states, 4 runs (12 to 28 atoms): 10 to 15 s each on one H200.", "ωB97M-V single point of a molecule in our DFT code, with a search for lower electronic states, 3 runs (12 to 28 atoms): 15 to 29 s each on one H200.", "r²SCAN+rVV10 single point of a molecule in our DFT code, with a search for lower electronic states, 3 runs (20 to 28 atoms): 35 to 44 s each on 16 vCPUs (AMD EPYC).", "rev-vdW-DF2 single point of a molecule in our DFT code, with a search for lower electronic states, 3 runs (20 to 28 atoms): 24 to 39 s each on 16 vCPUs (AMD EPYC, Intel Xeon).", "RPBE single point of a molecule in our DFT code, with a search for lower electronic states, 3 runs (20 to 28 atoms): 14 to 16 s each on 16 vCPUs (AMD EPYC).", "ωB97M-V single point of a molecule in our DFT code, with a search for lower electronic states (24 atoms): 20 s on one H100."]}